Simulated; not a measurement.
{"formula": "Mg2Rh2As", "space_group": "P4/mbm", "property": "orbital make-up of the electronic states", "method": {"name": "r²SCAN, with Löwdin's projections of the states", "program": "our DFT code", "known_error": "In our tests on 61 crystals, our DFT code and VASP agreed within 0.05 eV on a centre and 1 point on a share nine times in ten, but another choice of orbitals often changes a share by 10 to 60% of itself, and typically moves a centre by 0.1 eV, or by 0.3 for an early metal's d and 0.7 for a metal's p."}, "notes": ["Our DFT code projects the states on free atoms' orbitals, made orthogonal by Löwdin's method, and our own script averages over energy, so counts and shares are approximate.", "A shell's centre is the mean energy of the middle 80% of its filled states, over all its element's atoms, and its marks are the means around their 10% and 90% points. Its count includes its share of the bonds, so a formally empty shell has one too.", "Energies are from the Fermi level, and states are counted down to −12 eV, or −17 for As 4s and As 4p. A shell may have gaps between its marks, so its centre is a mean and needn't be a level. Weight in a distant band can pull a mark far out, and the centre too.", "Densities of states are of both spins, and are converged to about 5%, except beside narrow peaks and in dips. Those at the Fermi level are averaged over about 0.1 eV, so beside a steep edge they take in its tail.", "The rest of the states lies in shells that aren't named, such as most elements' outer s, or in no orbital, as between the atoms. Most metals' empty p shells aren't projected on, so their neighbours' counts and shares take in part of that weight."], "structure": {"cell": {"a": 6.269, "c": 4.219}, "sites": [["Mg", "4g", 0.1606, 0.6606, 0], ["Rh", "4h", 0.3467, 0.8467, 0.5], ["As", "2b", 0, 0, 0.5]], "relaxed_in": "r²SCAN", "starting_structure": "a calculated one from the Alexandria database"}, "values": {"filled_shells": {"Rh 4d": {"electrons_per_atom": 8.6, "centre_eV": -2.94, "lower_mark_eV": -4.9, "upper_mark_eV": -1.2}, "As 4s": {"electrons_per_atom": 1.6, "centre_eV": -12.63, "lower_mark_eV": -13.1, "upper_mark_eV": -8.5}, "As 4p": {"electrons_per_atom": 3.8, "centre_eV": -4.92, "lower_mark_eV": -6.6, "upper_mark_eV": -1.1}}, "states_at_the_fermi_level_per_eV_per_atom": 0.45, "mean_states_per_eV_per_atom_in_ranges_from_the_fermi_level": {"−1.5 to 0 eV": 0.38, "−0.3 to 0 eV": 0.49, "0 to 0.3 eV": 0.44, "0 to 1.5 eV": 0.4}, "shares_at_the_fermi_level_percent": {"Rh 4d": 52, "As 4p": 23, "As 4s": 2, "the rest": 22}, "states_at_the_fermi_level_per_eV_per_atom_of_its_element": {"Rh 4d": 0.59, "As 4s": 0.053, "As 4p": 0.51}}, "ground_state": {"method": "r²SCAN", "program": "our DFT code", "energy_above_hull_meV_per_atom": 109, "magnetic_order": "none"}, "notes_on_the_results": {"notes": ["Within 1.5 eV of the Fermi level the density of states, per eV and atom and averaged over about 0.1 eV, is highest (0.60) at the lower end of that range. Within 1.5 eV of the Fermi level it is lowest (0.20) at −1.20 eV."]}, "run_times": {"this_property": ["Our DFT code, r²SCAN single point with density of states (10 atoms, 324 k-points, 1,936-point k-mesh for the density of states): 18 s on 16 vCPUs (AMD EPYC)."]}}